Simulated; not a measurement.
{"formula": "Hf2MoNi", "space_group": "P4/mmm", "property": "relaxed structure and formation energy", "method": {"name": "r²SCAN", "program": "dft", "known_error": "On alloys and other crystals with few anions or none in our tests, it missed measured formation enthalpies by 0.05 eV per atom and volumes by 1.5% on average. Its competing phases and elements may have used any of our builds. Put on one zero, their energies agreed within 0.13 meV per atom in nine of ten, but about one magnetic run in fifty ended in another state."}, "notes": ["A learned potential took the relaxation's first steps, and DFT finished it. No distortion of lower symmetry was looked for, except any that an order of spins or orbitals brings, so the crystal may be unstable against one.", "The values with spin–orbit coupling rest on a further run, with no atom moved. All the others leave it out.", "The hull is built from a list of measured and predicted phases of these elements, in the same method. Most of those were relaxed by a learned potential and then loosely by DFT, which in a few left the potential's cell as it was.", "In our tests the cohesive energies of 22 transition metals missed by 0.4 eV per atom on average, and a compound carries its elements' errors in proportion.", "The states at the Fermi level are averaged over about 0.1 eV.", "The formation energy is relative to hcp Hf, bcc Mo and ferromagnetic fcc Ni."], "structure": {"cell": {"a": 3.271, "c": 6.359}, "sites": [["Hf", "2g", 0, 0, 0.2526], ["Mo", "1c", 0.5, 0.5, 0], ["Ni", "1d", 0.5, 0.5, 0.5]], "relaxed_in": "r²SCAN", "before_relaxation": {"source": "a calculated one from the Alexandria database", "space_group": "P4/mmm", "cell": {"a": 3.288, "c": 6.393}, "sites": [["Hf", "2g", 0, 0, 0.2526], ["Mo", "1c", 0.5, 0.5, 0], ["Ni", "1d", 0.5, 0.5, 0.5]]}}, "values": {"formation_energy_eV_per_atom": -0.244, "energy_above_hull_meV_per_atom": 80, "cohesive_energy_eV_per_atom": 6.0, "band_gap_eV": 0.0, "states_at_fermi_level_per_eV_per_atom": 0.79, "unenhanced_sommerfeld_coefficient_mJ_per_K2_per_mol_of_atoms": 1.85, "density_g_per_cm3": 12.48, "volume_Å3_per_atom": 17.01, "magnetic_order": "none", "formation_energy_with_spin_orbit_eV_per_atom": -0.25, "band_gap_with_spin_orbit_eV": 0.0, "states_at_fermi_level_with_spin_orbit_per_eV_per_atom": 0.8, "dimensions_of_bonding": 3, "is_polar": false, "nearest_neighbours_Å": {"Hf–Ni": 2.8, "Hf–Mo": 2.82}, "neighbours": {"Hf": "4 Ni at 2.80 Å, 4 Mo at 2.82 Å and 6 Hf (1 at 3.15, 1 at 3.21 and 4 at 3.27 Å)", "Mo": "8 Hf at 2.82 Å, 2 Ni at 3.18 Å and 4 Mo at 3.27 Å", "Ni": "8 Hf at 2.80 Å, 2 Mo at 3.18 Å and 4 Ni at 3.27 Å"}, "lowest_mixture_of_other_formulas": [{"formula": "HfNi", "space_group": "Cmcm", "share_of_atoms": 0.458, "formation_energy_eV_per_atom": -0.5, "structure_is_from": "the Materials Project"}, {"formula": "Hf9Mo4Ni", "space_group": "P6_3/mmc", "share_of_atoms": 0.292, "formation_energy_eV_per_atom": -0.181, "structure_is_from": "the Materials Project"}, {"formula": "HfMo2", "space_group": "Fd-3m", "share_of_atoms": 0.25, "formation_energy_eV_per_atom": -0.166, "structure_is_from": "the Materials Project"}], "energy_above_that_mixture_meV_per_atom": 80}, "notes_on_the_results": {"notes": ["Another structure of this formula, one built by analogy with a form of Hf₂MoPt, in space group Fm-3m, lies 12 meV per atom above the crystal.", "No lower state came from starting with parallel or opposed spins. The first, coarse run had moments, which died in the relaxation."]}, "run_times": {"relaxation_and_ground_state": ["The learned potential PET-OMat, first guess at the structure, which DFT may not use (4 atoms): 10 s on 4 vCPUs (AMD EPYC).", "r²SCAN single point, 10 runs: from 8 s (4 atoms, 128 k-points, spin-polarised) to 28 s (8 atoms, 256 k-points, spin-polarised, light settings) on 4 vCPUs (AMD EPYC), summing to 2.5 min.", "r²SCAN relaxation, 2 runs (4 atoms, 512 k-points, spin-polarised, 5 steps): 26 to 28 s each on 4 vCPUs (AMD EPYC).", "r²SCAN relaxation (4 atoms, 3,150 k-points, 5 steps): 10 s on 16 vCPUs (AMD EPYC).", "r²SCAN single point with band energies (4 atoms, 648 k-points, bands at 277 k-points): 14 s on 4 vCPUs (AMD EPYC).", "r²SCAN single point with density of states (4 atoms, 2,000 k-points): 22 s on 4 vCPUs (AMD EPYC).", "r²SCAN+SOC single point with density of states (4 atoms, 2,000 k-points): 20 s on 16 vCPUs (AMD EPYC).", "Together these used 25 vCPU-minutes."]}}